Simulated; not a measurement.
{"conductor": "WSi2 (C11b)", "boundary": "(501)[010] symmetric tilt boundary", "disorientation_deg": 9, "series": ["The resistance of grain boundaries in WSi2 (C11b): symmetric tilt about [010]", "The resistance of the (501)[010] symmetric tilt boundary in C11b conductors"], "method": "Landauer transmission at zero bias between two semi-infinite perfect crystals, from plane-wave PAW DFT in our DFT code, in r²SCAN, PBEsol, LAK (the meta-GGA of Lebeda, Aschebrock and Kümmel) and PBEsol+SOC (with spin–orbit coupling), all on one structure. The junction's potential comes from a slab of 366 atoms, with about 25 Å or more of each crystal, k-points that span 57 Å or more, Fermi–Dirac occupations at 300 K and no search for lower electronic states. Each crystal's potential comes from a bulk run of its own. The plane waves fade out smoothly around 330 eV in r²SCAN, 330 eV in PBEsol, 570 eV in LAK and 330 eV in PBEsol+SOC. The conductance per area, G, is averaged over the electrons' energies at 300 K, with the atoms at rest, and is summed over 1,864 inequivalent k-points in r²SCAN, which the program refined. With G₁ and G₂ the perfect crystals' ballistic conductances, the specific resistance is 1/G − (1/G₁ + 1/G₂)/2, a formula that takes the arriving electrons' directions to be randomised. 1 fΩ m² is 10⁻¹⁵ Ω m². In r²SCAN, PBEsol, LAK and PBEsol+SOC we left out the program's second self-consistent run, at 300 K and on refined k-points.", "structure_found_by": "The clean boundary is flat, ordered and at 0 K. 8,889 trials on interatomic potentials, ranked by the learned potential PET-MAD, proposed its forms, at the crystal's own composition. r²SCAN relaxed the best in a periodic bicrystal, whose boundaries are about 16 Å apart, and this is the lowest that ended soundly, or the simplest that ties with it. It was then set between two perfect crystals at r²SCAN's lattice, which were held at the offset of that bicrystal's grains, and r²SCAN relaxed the 28 Å between them again, in a slab with about 7 Å or more of each.", "tests": "On 15 ordered grain boundaries in 11 conductors, 25 Å of each crystal in the slab changed the resistance by at most 0.5%. Relaxing a region about 10 Å thicker around each of those boundaries changed its resistance by at most 2%. As a second code, SIESTA with TBtrans repeated 200 of our smaller ordered boundaries in PBEsol, on the same structures and by the same formula. Of those, 95 had a guest, and 183 were drawn at random. It gave no result on 2 more. Our DFT code's whole resistance differed from SIESTA's by a median 1.3%, and by at most 20%.", "lab_check": "We found no usable measurement of the resistance of a boundary or fault in such a compound. On elemental metals' clean boundaries this method missed its lab check, as in earlier studies, since real polycrystals resisted up to several times as much.", "doubts": ["Some of these results are doubtful; see the notes after them."], "results": {"r²SCAN": {"specific_resistance_fOhm_m2": 8.13, "conductance_per_fOhm_m2": 0.06348, "perfect_crystal's_ballistic_conductance_per_fOhm_m2": 0.131, "percent_of_channels_reflected": 51.6, "program's_estimate_of_the_k_sum's_error_in_the_conductance_percent": 0.6}, "PBEsol": {"specific_resistance_fOhm_m2": 7.34, "conductance_per_fOhm_m2": 0.06861, "perfect_crystal's_ballistic_conductance_per_fOhm_m2": 0.138, "percent_of_channels_reflected": 50.3, "program's_estimate_of_the_k_sum's_error_in_the_conductance_percent": 0.5}, "LAK": {"specific_resistance_fOhm_m2": 8.69, "conductance_per_fOhm_m2": 0.06055, "perfect_crystal's_ballistic_conductance_per_fOhm_m2": 0.128, "percent_of_channels_reflected": 52.6, "program's_estimate_of_the_k_sum's_error_in_the_conductance_percent": 0.7}, "PBEsol+SOC": {"specific_resistance_fOhm_m2": 7.68, "conductance_per_fOhm_m2": 0.06579, "perfect_crystal's_ballistic_conductance_per_fOhm_m2": 0.133, "percent_of_channels_reflected": 50.5, "program's_estimate_of_the_k_sum's_error_in_the_conductance_percent": 0.7}}, "range_across_methods_as_percent_of_their_mean": 17.0, "resistivity_that_one_such_boundary_across_a_line_every_10_nm_would_add_uOhm_cm": {"r²SCAN": 81.3, "PBEsol": 73.4, "LAK": 86.9, "PBEsol+SOC": 76.8}, "copper_calculated_likewise": {"boundary": "Σ5 (210)[001] symmetric tilt boundary", "specific_resistance_fOhm_m2": {"r²SCAN": 0.142, "PBEsol": 0.14, "LAK": 0.146}, "this_boundary's_over_that": {"r²SCAN": 57, "PBEsol": 52, "LAK": 60}}, "the_boundary": {"about": "In r²SCAN, for the clean boundary in the periodic bicrystal. A bond joins unlike atoms within 3.27 Å. An atom is disturbed if its neighbours lie, as a root mean square, over a tenth of the shortest bond from their places in either grain.", "lattice_constants_A": [3.212, 3.212, 7.804], "energy_J_m2": 1.572, "excess_volume_A3_per_A2": 0.24, "repeat's_area_A2": 62.9, "the_boundary's_plane_is": "a mirror", "disturbed_atoms_per_nm2": 23.9, "net_bonds_missing_per_nm2": 9.5, "shortest_distances_A": {"bicrystal": {"Si–Si": 2.26, "Si–W": 2.5, "W–W": 2.87}, "bulk": {"Si–Si": 2.58, "Si–W": 2.61, "W–W": 3.21}}}, "its_electrons": {"method": "r²SCAN", "percent_reflected_at_0.15_eV_below_the_Fermi_level_at_it_and_0.15_eV_above": [44, 51, 55]}, "structure": {"repeat_in_the_plane_A": [[3.2116, 0.0, 0.0], [-1.6058, 19.5753, 0.0]], "lower_crystal": {"fills_the_heights_below_A": 2.038, "vectors_A": [[3.2116, 0.0, 0.0], [-1.6058, 19.5753, 0.0], [0.0, 7.7774, 0.6402]], "atoms_A": [["W", 0.0, 0.0, 8.12], ["Si", 0.0, 2.604, 8.334], ["Si", 0.0, 5.173, 8.546]]}, "atoms_between_A": [["Si", 0.0, 5.705, 2.13], ["W", 0.0, 8.31, 2.358], ["Si", 0.0, 10.915, 2.567], ["Si", 0.0, 13.485, 2.782], ["W", 0.0, 16.082, 3.006], ["Si", 0.0, 18.679, 3.211], ["Si", 1.606, 1.674, 3.419], ["W", 1.606, 4.285, 3.628], ["Si", 1.606, 6.893, 3.842], ["Si", 1.605, 9.473, 4.06], ["W", 1.606, 12.074, 4.283], ["Si", 1.606, 14.67, 4.507], ["Si", 1.606, 17.231, 4.716], ["W", 0.0, 0.254, 4.918], ["Si", 0.0, 2.858, 5.115], ["Si", 0.0, 5.44, 5.322], ["W", -0.001, 8.055, 5.545], ["Si", -0.001, 10.667, 5.775], ["Si", 0.0, 13.232, 6.001], ["W", 0.0, 15.821, 6.224], ["Si", 0.001, 18.409, 6.426], ["Si", 1.607, 1.399, 6.616], ["W", 1.606, 4.012, 6.804], ["Si", 1.605, 6.632, 7.021], ["Si", 1.605, 9.222, 7.25], ["W", 1.605, 11.826, 7.492], ["Si", 1.606, 14.417, 7.741], ["Si", 1.607, 16.964, 7.949], ["W", 0.001, -0.021, 8.125], ["Si", 0.001, 2.578, 8.296], ["Si", 0.0, 5.168, 8.487], ["W", -0.001, 7.796, 8.712], ["Si", -0.002, 10.422, 8.978], ["Si", -0.001, 12.988, 9.237], ["W", 0.001, 15.567, 9.472], ["Si", 0.003, 18.139, 9.662], ["Si", 1.608, 1.12, 9.817], ["W", 1.606, 3.73, 9.96], ["Si", 1.605, 6.357, 10.165], ["Si", 1.603, 8.972, 10.418], ["W", 1.605, 11.585, 10.692], ["Si", 1.605, 14.168, 11.013], ["Si", 1.609, 16.7, 11.223], ["W", 1.609, 19.283, 11.355], ["Si", 0.002, 2.303, 11.47], ["Si", 0.0, 4.896, 11.615], ["W", -0.001, 7.516, 11.81], ["Si", -0.007, 10.156, 12.138], ["Si", -0.011, 12.751, 12.506], ["W", 0.009, 15.31, 12.784], ["Si", 0.007, 17.885, 12.946], ["Si", 1.611, 0.87, 13.03], ["W", 1.608, 3.466, 13.096], ["Si", 1.605, 6.086, 13.243], ["Si", 1.595, 8.722, 13.577], ["W", 1.578, 11.287, 13.805], ["Si", 1.619, 13.872, 14.37], ["Si", 1.622, 16.432, 14.578], ["W", 1.615, 19.072, 14.617], ["Si", 0.004, 2.106, 14.647], ["Si", 0.001, 4.684, 14.701], ["W", -0.001, 7.243, 14.806], ["Si", -0.029, 9.881, 15.111], ["Si", 1.604, 5.97, 16.24], ["Si", 1.613, 0.762, 16.24], ["Si", 0.015, 17.725, 16.24], ["Si", 1.05, 12.212, 16.24], ["W", 1.609, 3.356, 16.24], ["W", 0.042, 15.069, 16.24], ["Si", -0.029, 9.881, 17.369], ["W", -0.001, 7.243, 17.674], ["Si", 0.001, 4.684, 17.779], ["Si", 0.004, 2.106, 17.833], ["W", 1.615, 19.072, 17.863], ["Si", 1.622, 16.432, 17.902], ["Si", 1.619, 13.872, 18.11], ["W", 1.578, 11.287, 18.675], ["Si", 1.595, 8.722, 18.903], ["Si", 1.605, 6.086, 19.237], ["W", 1.608, 3.466, 19.384], ["Si", 1.611, 0.87, 19.45], ["Si", 0.007, 17.885, 19.534], ["W", 0.009, 15.31, 19.696], ["Si", -0.011, 12.751, 19.974], ["Si", -0.007, 10.156, 20.342], ["W", -0.001, 7.516, 20.67], ["Si", 0.0, 4.896, 20.865], ["Si", 0.002, 2.303, 21.01], ["W", 1.609, 19.283, 21.125], ["Si", 1.609, 16.7, 21.257], ["Si", 1.605, 14.168, 21.467], ["W", 1.605, 11.585, 21.788], ["Si", 1.603, 8.972, 22.062], ["Si", 1.605, 6.357, 22.315], ["W", 1.606, 3.73, 22.52], ["Si", 1.608, 1.12, 22.663], ["Si", 0.003, 18.139, 22.818], ["W", 0.001, 15.567, 23.008], ["Si", -0.001, 12.988, 23.243], ["Si", -0.002, 10.422, 23.502], ["W", -0.001, 7.796, 23.768], ["Si", 0.0, 5.168, 23.992], ["Si", 0.001, 2.578, 24.184], ["W", 0.001, -0.021, 24.355], ["Si", 1.607, 16.964, 24.53], ["Si", 1.606, 14.417, 24.739], ["W", 1.605, 11.826, 24.987], ["Si", 1.605, 9.222, 25.23], ["Si", 1.605, 6.632, 25.459], ["W", 1.606, 4.012, 25.676], ["Si", 1.607, 1.399, 25.864], ["Si", 0.001, 18.409, 26.054], ["W", 0.0, 15.821, 26.256], ["Si", 0.0, 13.232, 26.479], ["Si", -0.001, 10.667, 26.704], ["W", -0.001, 8.055, 26.935], ["Si", 0.0, 5.44, 27.158], ["Si", 0.0, 2.858, 27.365], ["W", 0.0, 0.254, 27.562], ["Si", 1.606, 17.231, 27.764], ["Si", 1.606, 14.67, 27.973], ["W", 1.606, 12.074, 28.197], ["Si", 1.605, 9.473, 28.42], ["Si", 1.606, 6.893, 28.638], ["W", 1.606, 4.285, 28.852], ["Si", 1.606, 1.674, 29.061], ["Si", 0.0, 18.679, 29.269], ["W", 0.0, 16.082, 29.474], ["Si", 0.0, 13.485, 29.698], ["Si", 0.0, 10.915, 29.913], ["W", 0.0, 8.31, 30.122], ["Si", 0.0, 5.705, 30.35]], "upper_crystal": {"fills_the_heights_above_A": 30.441, "vectors_A": [[-3.2116, 0.0, 0.0], [1.6058, -19.5753, 0.0], [0.0, -7.7774, 0.6402]], "atoms_A": [["W", 0.0, 0.0, 24.36], ["Si", 0.0, -2.604, 24.574], ["Si", 0.0, -5.173, 24.786]]}}, "notes_on_the_results": {"doubts": ["In r²SCAN, PBEsol, LAK and PBEsol+SOC: a crystal has few channels. ", "In the transmission's longer slab r²SCAN leaves a force of 0.15 eV/Å on a relaxed atom."]}, "run_times": ["r²SCAN relaxation between two leads, in our DFT code (198 atoms): 30 s on one H100.", "r²SCAN transmission in our DFT code (366 atoms): 1,226 s on one H100.", "PBEsol transmission in our DFT code (366 atoms): 1,245 s on one H100.", "LAK transmission in our DFT code (366 atoms): 2,036 s on one H100.", "transmission in our DFT code, with no result as it ran out of memory: 268 s on one H100.", "PBEsol+SOC transmission in our DFT code, in which at least one calculation stopped for want of memory: 511 s on 32 vCPUs (Intel Xeon).", "PBEsol+SOC transmission in our DFT code (366 atoms): 6,675 s on one H100."]}